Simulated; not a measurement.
{"formula": "TlFe(CO3)2", "space_group": "R-3", "property": "band gap", "method": {"name": "HSE06, without phonons or spin–orbit coupling, but for the values that name the coupling", "program": "dft", "known_error": "In our tests on 44 magnetic insulators of 3d metals, HSE06 missed the measured gap, mostly an edge of absorption, by 0.7 eV on average, and was usually too wide."}, "notes": ["Whether the gap is direct is judged in the zone of the magnetic cell, which is twice as large as the crystal's primitive cell and folds its bands.", "Excitations within a partly filled d shell can absorb light far below this gap.", "That is with the moments along c, and is only an estimate, since a magnet's band edges may be other states in the two methods.", "The remaining notes are on the crystal's structure and ground state.", "A non-collinear magnetic order, of which none was calculated, may be lower.", "r²SCAN+U can choose the wrong magnetic order, or give one to a crystal that really has none."], "structure": {"cell": {"a": 4.849, "c": 19.102}, "sites": [["Tl", "3a", 0, 0, 0], ["Fe", "3b", 0, 0, 0.5], ["C", "6c", 0, 0, 0.2256], ["O", "18f", 0.0453, 0.4341, 0.8941]], "relaxed_in": "r²SCAN+U (U = 2.5 eV on Fe)", "starting_structure": "a guess, made by putting other elements into another crystal's structure, and relaxing or resizing it with learned potentials"}, "values": {"band_gap_eV": 3.16, "gap_type": "indirect", "least_direct_gap_eV": 3.29, "band_gap_with_spin_orbit_eV": 3.15, "sizes_of_the_largest_moments_within_atomic_spheres_μB": {"Fe": 4.1}}, "ground_state": {"method": "r²SCAN+U", "program": "dft", "energy_above_hull_meV_per_atom": 0, "band_gap_eV": 2.33, "band_gap_with_spin_orbit_eV": 2.32, "magnetic_order": "antiferromagnetic"}, "notes_on_the_results": {"notes": ["The gap with spin–orbit coupling is HSE06's, less the 0.01 eV that the coupling takes from the gap in r²SCAN+U on this structure."]}, "run_times": {"this_property": ["HSE06 single point with band energies (20 atoms, 40 k-points, bands at 8 k-points, spin-polarised): 63 s on 16 vCPUs (AMD EPYC)."]}}